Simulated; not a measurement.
{"formula": "Al2Si4O11", "space_group": "P-1", "property": "point defect", "of": {"defect": "Al vacancy"}, "method": {"name": "HSE06 supercell at one k-point, with the atoms held where r²SCAN+rVV10 left them after a search in PBEsol, and corrected for its size", "program": "VASP 6.6.1, with our DFT code for the band gap and the permittivities, and pydefect 0.10.1 for the correction", "known_error": "This sort of defect wasn't checked systematically, but donors' levels deeper than 0.1 eV were 0.3 eV from measured ones on average, and anion vacancies' 0.5 eV."}, "notes": ["Charges from +3 to −3 were calculated, in a supercell of 68 atoms whose images lie 10.4 Å apart. There, at one mean-value k-point, away from Γ, VASP relaxed 58 defect structures with PBEsol, and then, with r²SCAN+rVV10, the best at each charge that the defect held. A relaxation stops, often at its first step in the second functional, once it is predicted to gain under 4 meV more in the first or 8 meV in the second, and that gain is counted. One that runs out of steps may have up to 50 meV left. The size correction (after Kumagai and Oba) uses a static permittivity of 4.1 to 5.8 by axis.", "VASP then ran HSE06 on six of the defect's structures and on the perfect cell, with the atoms held. Those are the states that were stable in r²SCAN or might become so, and the hybrid hasn't tested any other charge. The valence-band top is the perfect cell's highest level, moved by r²SCAN's step from its k-point to the true top, and the gap of 6.1 eV is HSE06's by our DFT code.", "The remaining notes are on the crystal's structure and ground state.", "The gap in r²SCAN+rVV10 is typically 20 to 30% too narrow, by our tests."], "caution": "Some of these results are doubtful; see the notes after them.", "values": {"stable_charges": null, "transition_levels": null}, "structure": {"cell": {"a": 5.182, "b": 5.189, "c": 9.364, "alpha": 85.86, "beta": 79.27, "gamma": 61.36}, "sites": [["Al", "2i", 0.1879, 0.1873, -0.0002], ["Si", "2i", 0.2324, 0.5103, 0.7021], ["Si", "2i", 0.4129, 0.137, 0.2993], ["O", "1a", 0, 0, 0], ["O", "2i", 0.0613, 0.2812, 0.3687], ["O", "2i", 0.1163, 0.4895, 0.8749], ["O", "2i", 0.3998, 0.1813, 0.6319], ["O", "2i", 0.461, 0.6432, 0.6755], ["O", "2i", 0.449, 0.0757, 0.1259]], "relaxed_in": "r²SCAN+rVV10", "starting_structure": "a measured one from the Crystallography Open Database"}, "ground_state": {"method": "r²SCAN+rVV10", "program": "our DFT code", "energy_above_hull_meV_per_atom": 56, "magnetic_order": "none"}, "notes_on_the_results": {"notes": ["The defect's levels aren't settled, since at a charge of +3 a run didn't finish or didn't settle. The study goes on without counting those runs of the defect, so none of the numbers below is settled. That leaves no calculated state at a charge of +3, though one there may be stable. It may lie far lower, so any formation energy below may be far too high, and any charge beyond those that were calculated is a guess.", "Its levels in HSE06 aren't settled, since not every run finished soundly.", "Counting from the valence-band top, the study from r²SCAN+rVV10's energies, in the same gap, has (+2/+1) at 0.51 eV; (+1/0) at 0.88 eV; (0/−1) at 1.31 eV; (−1/−2) at 2.26 eV; (−2/−3) at 3.48 eV.", "These further numbers aren't settled. By HSE06's own states, at +2, +1, 0, −2 and −3, (+2/+1) lies 0.49 eV above the valence-band top, (+1/0) lies 0.84 eV above the valence-band top, (0/−2) lies 1.78 eV above the valence-band top and (−2/−3) lies 2.66 eV below the conduction-band bottom."]}, "run_times": {"this_property": ["Our DFT code, r²SCAN single point (17 atoms, 60 k-points): 8 s on 4 vCPUs (AMD EPYC).", "Our DFT code, r²SCAN single point (17 atoms, 196 k-points): 7 s on 16 vCPUs (AMD EPYC).", "Our DFT code, r²SCAN single point with band energies, 2 runs (17 atoms): 7 s (60 k-points, bands at 132 k-points) and 7 s (108 k-points, bands at 4 k-points) on 16 vCPUs (AMD EPYC).", "Our DFT code, r²SCAN single point with band energies (17 atoms, 60 k-points, bands at 7 k-points): 7 s on 4 vCPUs (AMD EPYC).", "Our DFT code, HSE06 single point with band energies (17 atoms, 30 k-points, bands at 1 k-point): 54 s on 16 vCPUs (AMD EPYC).", "Our DFT code, r²SCAN DFPT Γ-point phonons, permittivity and Born charges with their ground state (17 atoms, 60 k-points, further k-points of its own for the field's response): 27 s on 16 vCPUs (AMD EPYC).", "pydefect, finite-size charge corrections, 64 runs: 2 to 3 s each on 4 vCPUs, summing to 2.5 min.", "Its runs, timed or not, include those on the perfect crystal, and the semilocal search for the defect's structures."]}}